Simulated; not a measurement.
{"formula": "Sr2OsH6", "space_group": "Fm-3m", "property": "band gap under pressure", "method": {"name": "r²SCAN, from cells of slightly less and more volume with the shape and atoms relaxed, at 0 K", "program": "dft", "known_error": "In our tests of r²SCAN on nine mostly stiff crystals without moments, the gap's dE/d ln V was on average 1.0 eV from the measured one and its dE/dP 7 meV per GPa, though a soft crystal's error per GPa can be many times that."}, "notes": ["The slopes leave out spin–orbit coupling, which can change them.", "The remaining notes are on the crystal's structure and ground state.", "The gap in r²SCAN is typically 20 to 30% too narrow, by our tests.", "With spin–orbit coupling a gap in r²SCAN is usually too narrow, so it needn't be nearer the real one than the gap without."], "caution": "Some of these results are doubtful; see the notes after them.", "structure": {"cell": {"a": 7.617}, "sites": [["Sr", "8c", 0.25, 0.25, 0.25], ["Os", "4a", 0, 0, 0], ["H", "24e", 0.2263, 0, 0]], "relaxed_in": "r²SCAN", "starting_structure": "a calculated one from the Materials Project"}, "values": {"gap_slope_with_pressure_meV_per_GPa": 17.4, "gap_slope_with_log_volume_eV": -0.94, "least_direct_gap_slope_with_log_volume_eV": -1.63, "hydrostatic_bulk_modulus_GPa": 54.3}, "ground_state": {"method": "r²SCAN", "program": "dft", "energy_above_hull_meV_per_atom": 0, "band_gap_eV": 2.78, "band_gap_with_spin_orbit_eV": 2.53, "magnetic_order": "none"}, "notes_on_the_results": {"notes": ["With 2% less and more volume (steps of 0.02 in ln V), and the shape and atoms relaxed, the pressure changes by +1.13 and −1.04 GPa, which is a bulk modulus of 54.3 GPa.", "The r²SCAN gap changes by +18 meV when squeezed and by −19 meV when stretched, so dE/d ln V is −0.94 eV and dE/dP is 17.4 meV per GPa.", "The least direct gap changes by +33 meV when squeezed and by −33 meV when stretched, so its dE/d ln V is −1.63 eV and its dE/dP is 30.1 meV per GPa.", "A slope of under 1 eV in the volume is within the method's error, so even its sign is unsure."]}, "run_times": {"this_property": ["r²SCAN relaxation in a fixed cell, 3 runs (9 atoms, 7×7×7 k-mesh): from 5 s (1 step) to 13 s (3 steps) on 4 vCPUs, summing to 31 s.", "r²SCAN single point with band energies, 3 runs (9 atoms, 5×5×5 k-mesh, bands at 21 k-points): 5 to 9 s each on 4 vCPUs (AMD EPYC), summing to 20 s.", "Together these used 3.4 vCPU-minutes."]}}